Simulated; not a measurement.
{"formula": "Sr8AgBi5", "space_group": "I-4", "property": "orbital make-up of the electronic states", "method": {"name": "r²SCAN+rVV10, with Löwdin's projections of the states", "program": "our DFT code", "known_error": "In our tests on 61 crystals, our DFT code and VASP agreed within 0.05 eV on a centre and 1 point on a share nine times in ten, but another choice of orbitals often changes a share by 10 to 60% of itself, and typically moves a centre by 0.1 eV, or by 0.3 for an early metal's d and 0.7 for a metal's p."}, "notes": ["Our DFT code projects the states on free atoms' orbitals, made orthogonal by Löwdin's method, and our own script averages over energy, so counts and shares are approximate.", "A shell's centre is the mean energy of the middle 80% of its filled states, over all its element's atoms, and its marks are the means around their 10% and 90% points. Its count includes its share of the bonds, so a formally empty shell has one too.", "Energies are from the valence-band top, and states are counted down to −12 eV, or −17 for Bi 6s and Bi 6p. A shell may have gaps between its marks, so its centre is a mean and needn't be a level. Weight in a distant band can pull a mark far out, and the centre too.", "The shares of the highest filled and the lowest empty state are means over any states that are degenerate with them. Those within 0.3 eV can differ, since a flatter band nearby can outweigh that state.", "The rest of the states lies in shells that aren't named, such as most elements' outer s, or in no orbital, as between the atoms. Most metals' empty p shells aren't projected on, so their neighbours' counts and shares take in part of that weight.", "The empty d shell of Sr is projected on for the shares, and not for the counts.", "The d shell of Sr is wide enough to take in part of the neighbours' states, so its weight in the filled states can be too high.", "These states are calculated without spin–orbit coupling, which would split Bi 6p.", "The remaining notes are on the crystal's structure and ground state.", "With spin–orbit coupling a gap in r²SCAN+rVV10 is usually too narrow, so it needn't be nearer the real one than the gap without."], "caution": "The crystal's structure or ground state is in some doubt; see the notes after the results.", "values": {"filled_shells": {"Ag 4d": {"electrons_per_atom": 10.0, "centre_eV": -4.47, "lower_mark_eV": -4.5, "upper_mark_eV": -4.4}, "Bi 6s": {"electrons_per_atom": 1.8, "centre_eV": -9.72, "lower_mark_eV": -9.9, "upper_mark_eV": -9.4}, "Bi 6p": {"electrons_per_atom": 4.9, "centre_eV": -1.13, "lower_mark_eV": -2.2, "upper_mark_eV": -0.3}}, "shares_within_0.3_eV_of_the_valence_band_top_percent": {"Bi 6p": 69, "Sr 4d": 27, "the rest": 4}, "shares_within_0.3_eV_of_the_conduction_band_bottom_percent": {"Sr 4d": 61, "Bi 6p": 8, "Bi 6s": 2, "the rest": 29}, "shares_of_the_highest_filled_state_percent": {"Bi 6p": 66, "Sr 4d": 29, "the rest": 4}, "shares_of_the_lowest_empty_state_percent": {"Sr 4d": 60, "Bi 6p": 8, "Bi 6s": 1, "the rest": 31}}, "structure": {"cell": {"a": 10.087, "c": 10.084}, "sites": [["Sr", "8g", 0.0722, 0.3292, 0.9505], ["Sr", "8g", 0.0755, 0.183, 0.3145], ["Ag", "2a", 0, 0, 0], ["Bi", "2c", 0, 0.5, 0.25], ["Bi", "8g", 0.1315, 0.2507, 0.6324]], "relaxed_in": "r²SCAN+rVV10", "starting_structure": "a calculated one from the Alexandria database"}, "ground_state": {"method": "r²SCAN+rVV10", "program": "our DFT code", "energy_above_hull_meV_per_atom": 19, "magnetic_order": "none"}, "notes_on_the_results": {"notes": ["The remaining notes are on the crystal's structure and ground state.", "At its size, the gap in r²SCAN+rVV10 is typically 20 to 40% too narrow, by our tests, and can be under half the real one."]}, "run_times": {"this_property": ["Our DFT code, r²SCAN+rVV10 single point with density of states, 2 runs (14 atoms, 4×4×4 k-mesh, 8×8×8 k-mesh for the density of states): 1.7 to 2.4 min each on 16 vCPUs (Intel Xeon).", "Of these, the runs added for the analysis of the shells (methods run: r²SCAN+rVV10) used 38 vCPU-minutes.", "Of these, the runs added for the analysis of the band edges (methods run: r²SCAN+rVV10) used 27 vCPU-minutes.", "A calculation may also rest on runs that weren't added for it."]}}